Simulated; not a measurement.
{"formula": "CaCuO2", "space_group": "Cmmm", "property": "infrared spectrum", "method": {"name": "PBEsol+U (U = 7 eV on Cu), from the harmonic vibrations at Γ and the Born charges", "program": "dft", "known_error": "In our tests of r²SCAN on 200 measured infrared and Raman lines of 41 crystals, half of the frequencies were within 1.6% and nine in ten within 7%, soft ones worst, but no intensity was compared with a measurement; none of those tests was in PBEsol+U."}, "notes": ["By symmetry, the optical modes are 3Ag + 3B1g + B2g + 2B3g, seen in Raman spectra alone; 3B1u + 4B2u + 4B3u, seen in infrared spectra alone; and Au, seen in neither.", "The lines are at their harmonic, transverse frequencies. Stability away from Γ wasn't calculated. Only some are described one by one, mostly the strongest. Intensities are areas, averaged over directions and for a mole of the formula as it's written. A relative one has the largest as 100, and is null where symmetry forbids the line. Brackets give the direction of the field that is absorbed. Only the main shares of the kinetic energy are given. A line with no motion named may still stretch bonds.", "The remaining notes are on the crystal's structure and ground state.", "The crystal's relaxation began in space group P2_12_12 with 16 atoms in the primitive cell, and ended within 0.03 Å of the higher symmetry of space group Cmmm.", "A real form can lie above another if it is made at high pressure or temperature. DFT can also misrank two forms, as r²SCAN puts rutile above anatase, and hcp Co above bcc.", "r²SCAN can choose the wrong magnetic order, or give one to a crystal that really has none."], "caution": "Some of these results are doubtful; see the notes after them.", "values": {"infrared_active_lines": 11, "strongest_line_cm-1": 483, "its_intensity_km_per_mol": 672, "total_intensity_km_per_mol": 2511, "highest_polar_longitudinal_frequency_cm-1": 589, "lines": [{"frequency_cm-1": 92, "symmetry": "B2g", "relative_intensity": null, "raman_active": true, "kinetic_energy": "O 100%"}, {"frequency_cm-1": 127, "symmetry": "B1u (∥ c)", "relative_intensity": 14, "raman_active": false, "kinetic_energy": "O 51%, Ca 36%"}, {"frequency_cm-1": 180, "symmetry": "B2u (∥ b)", "relative_intensity": 20, "raman_active": false, "kinetic_energy": "Ca 69%, Cu 25%"}, {"frequency_cm-1": 215, "symmetry": "B3u (∥ a)", "relative_intensity": 21, "raman_active": false, "kinetic_energy": "Ca 47%, O 34%, Cu 19%"}, {"frequency_cm-1": 273, "symmetry": "B1u (∥ c)", "relative_intensity": 59, "raman_active": false, "kinetic_energy": "O 79%"}, {"frequency_cm-1": 281, "symmetry": "B3u (∥ a)", "relative_intensity": 29, "raman_active": false, "kinetic_energy": "O 76%, Ca 23%"}, {"frequency_cm-1": 401, "symmetry": "B2u (∥ b)", "relative_intensity": 85, "raman_active": false, "kinetic_energy": "O 80%, Cu 19%"}, {"frequency_cm-1": 483, "symmetry": "B3u (∥ a)", "relative_intensity": 100, "raman_active": false, "kinetic_energy": "O 76%, Cu 24%", "motion": "stretches Cu–O"}, {"frequency_cm-1": 509, "symmetry": "B2u (∥ b)", "relative_intensity": 36, "raman_active": false, "kinetic_energy": "O 94%", "motion": "stretches Cu–O"}, {"frequency_cm-1": 574, "symmetry": "B2u (∥ b)", "relative_intensity": 5, "raman_active": false, "kinetic_energy": "O 96%", "motion": "stretches Cu–O"}], "all_absorbing_lines_cm-1": [127, 180, 186, 215, 273, 281, 386, 401, 483, 509, 574], "their_relative_intensities": [14, 20, 0, 21, 59, 29, 5, 85, 100, 36, 5]}, "structure": {"cell": {"a": 5.408, "b": 11.029, "c": 3.143}, "sites": [["Ca", "4i", 0, 0.1357, 0], ["Cu", "4j", 0, 0.3775, 0.5], ["O", "4f", 0.25, 0.25, 0.5], ["O", "4h", 0.2461, 0, 0.5]], "relaxed_in": "r²SCAN", "starting_structure": "a calculated one from the Materials Project"}, "ground_state": {"method": "r²SCAN", "program": "dft", "energy_above_hull_meV_per_atom": 57, "magnetic_order": "antiferromagnetic"}, "notes_on_the_results": {"notes": ["Perturbation theory here doesn't take r²SCAN with spin, so the crystal was relaxed again in PBEsol+U, with a U of 7 eV on Cu. These results are for that crystal, and the structure that is given is the one from which it began. The new cell is 0.6% smaller, and its gap on the k-mesh is 0.83 eV.", "The second strongest line, at 401 cm⁻¹, is 85% as strong as the strongest, so a small error could make them change places.", "The Born charges, as means over directions and each element's atoms, are 2.64 for Ca, 1.65 for Cu and −2.14 for O.", "The remaining notes are on the crystal's structure and ground state.", "Another structure of this formula, one from the Materials Project in space group P4/mmm, lies 49 meV per atom below the crystal.", "Without a U, the gap in r²SCAN of a compound with moments on an open d shell can be several times too narrow."]}, "run_times": {"this_property": ["PBEsol+U single point, 3 runs (spin-polarised): from 17 s (16 atoms, 240 k-points) to 39 s (32 atoms, 24 k-points) on 4 vCPUs (AMD EPYC), summing to 88 s.", "PBEsol+U single point, 2 runs (32 atoms, spin-polarised): 17 s (108 k-points) and 30 s (128 k-points) on 16 vCPUs (AMD EPYC).", "PBEsol+U search for the lowest filling of the orbitals (32 atoms, 8 k-points, spin-polarised, light settings): 12 s on 4 vCPUs (AMD EPYC).", "PBEsol+U relaxation (32 atoms, 48 k-points, spin-polarised, 7 steps): 42 s on 16 vCPUs (AMD EPYC).", "PBEsol+U single point with band energies, 2 runs (16 atoms, 240 k-points, spin-polarised): 19 s (bands at 67 k-points) and 22 s (bands at 115 k-points) on 16 vCPUs (Intel Xeon).", "PBEsol+U DFPT Γ-point phonons, permittivity and Born charges with their ground state (16 atoms, 128 k-points, 320-point k-mesh for the field's response in a reduced basis, spin-polarised): 12 min on 16 vCPUs (AMD EPYC).", "Together these used 3.9 vCPU-hours."]}}